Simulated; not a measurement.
{"formula": "RbKLiAlF6", "space_group": "R-3m", "property": "spin–orbit splittings at the band edges", "method": {"name": "r²SCAN with spin–orbit coupling", "program": "dft", "known_error": "In our tests on 11 semiconductors with no atom heavier than tellurium, r²SCAN's split-off energies were typically 5% under the measured ones (in Carrier and Wei, arXiv:cond-mat/0403409), while its gaps are usually too narrow, and its spin splittings have had only one test against measurement (Sakano et al., arXiv:1205.3005)."}, "notes": ["The bands, and so the gap, were made self-consistent with spin–orbit coupling, with no atom moved.", "The crystal has an inversion, which with time reversal keeps every level twofold, so no band's spins are split.", "The remaining notes are on the crystal's structure and ground state.", "The gap of a halide in r²SCAN is typically 25 to 35% too narrow, by our tests."], "structure": {"cell": {"a": 5.693, "c": 27.683}, "sites": [["Rb", "6c", 0, 0, 0.2176], ["K", "6c", 0, 0, 0.3718], ["Li", "6c", 0, 0, 0.0963], ["Al", "3a", 0, 0, 0], ["Al", "3b", 0, 0, 0.5], ["F", "18h", 0.1467, 0.8533, 0.9611], ["F", "18h", 0.1518, 0.8482, 0.5378]], "relaxed_in": "r²SCAN", "starting_structure": "a calculated one from the Open Quantum Materials Database"}, "values": {"r²SCAN_gap_without_the_coupling_eV": 8.54, "r²SCAN_gap_with_the_coupling_eV": 8.54, "valence_top_at": "Γ", "conduction_bottom_at": "Γ", "valence_spin_splitting_meV": 0, "valence_spin_splitting_coefficient_α_eV_Å": 0, "conduction_spin_splitting_meV": 0, "conduction_spin_splitting_coefficient_α_eV_Å": 0}, "ground_state": {"method": "r²SCAN", "program": "dft", "energy_above_hull_meV_per_atom": 4, "magnetic_order": "none"}, "notes_on_the_results": {"notes": ["Without the coupling, neither edge is a threefold level that lies clear of the other bands, so no split-off energy is given."]}, "run_times": {"this_property": ["r²SCAN+SOC single point with band energies (20 atoms, 32 k-points, with a search for the band edges over many further k-points): 13 s on 16 vCPUs (Intel Xeon)."]}}